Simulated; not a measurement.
{"formula": "Sr2MnNpO6", "space_group": "P2_1/c", "property": "relaxed structure and formation energy", "method": {"name": "r²SCAN+U (U = 1.7 eV on Mn)", "program": "dft", "known_error": "On oxides and halides with a U in our tests, it missed measured formation enthalpies by 0.03 eV per atom and volumes by 1% on average."}, "notes": ["A learned potential took the relaxation's first steps, and DFT finished it. No distortion of lower symmetry was looked for, except any that an order of spins or orbitals brings, so the crystal may be unstable against one.", "The values with spin–orbit coupling rest on a further run, with no atom moved and the spins started along c. All the others leave it out. With Pa to Cm we haven't tested the coupling's effect on the formation energy against measurement, and it can differ much between functionals and between programs.", "The hull is built from a list of measured and predicted phases of these elements, in the same method. Most of those were relaxed by a learned potential and then loosely by DFT, which in a few left the potential's cell as it was.", "The energies of the metals with a U, and of O₂, F₂ and Cl₂, each have a shift that is fitted to measured formation enthalpies.", "A label such as O1 counts that element's sites, in the structure's order.", "Our list of phases has no other structure of this formula, so none was compared.", "A partly filled 5f shell has several states in r²SCAN, and a calculation can end in one that is up to 0.1 eV per atom above the lowest, with another gap and another ranking of the magnetic orders.", "The moments on neptunium are the spins alone, without the orbital moment, which opposes the spin and is usually as large or larger. The real moments on neptunium, and their order, may be quite different, or they may vanish.", "Neptunium has no stable isotope, so this crystal is radioactive.", "With spin–orbit coupling a gap in r²SCAN+U is usually too narrow, so it needn't be nearer the real one than the gap without.", "r²SCAN+U can choose the wrong magnetic order, or give one to a crystal that really has none."], "structure": {"cell": {"a": 5.807, "b": 5.862, "c": 10.05, "beta": 125.18}, "sites": [["Sr", "4e", 0.2414, 0.0365, 0.749], ["Mn", "2a", 0, 0, 0], ["Np", "2d", 0.5, 0, 0.5], ["O", "4e", 0.1773, 0.2073, 0.4613], ["O", "4e", 0.2516, 0.7165, 0.4581], ["O", "4e", 0.3309, 0.0209, 0.2539]], "relaxed_in": "r²SCAN+U (U = 1.7 eV on Mn)", "before_relaxation": {"source": "a calculated one from the Alexandria database", "space_group": "P2_1/c", "cell": {"a": 5.859, "b": 5.937, "c": 10.15, "beta": 125.14}, "sites": [["Sr", "4e", 0.2404, 0.039, 0.7488], ["Mn", "2a", 0, 0, 0], ["Np", "2d", 0.5, 0, 0.5], ["O", "4e", 0.1761, 0.2036, 0.4596], ["O", "4e", 0.2528, 0.7174, 0.4553], ["O", "4e", 0.3375, 0.0244, 0.2562]]}}, "values": {"formation_energy_eV_per_atom": -3.13, "energy_above_hull_meV_per_atom": 0, "band_gap_eV": 1.45, "gap_is_direct": true, "least_direct_gap_eV": 1.45, "density_g_per_cm3": 6.69, "volume_Å3_per_atom": 13.98, "magnetic_order": "ferromagnetic", "kind_of_order_is_decided_in_this_method": true, "net_moment_μB_per_formula_unit": 6.0, "formation_energy_with_spin_orbit_eV_per_atom": -3.157, "band_gap_with_spin_orbit_eV": 1.3, "dimensions_of_bonding": 3, "is_polar": false, "nearest_neighbours_Å": {"Np–O": 2.07, "Mn–O": 2.14, "Sr–O": 2.52}, "neighbours": {"Sr": "10 O (8 at 2.52 to 2.91 and 2 at 3.30 to 3.32 Å) [2 more O at 3.50 Å]", "Mn": "6 O (2 at 2.14 and 4 at 2.15 Å) [MnO₆ octahedron]", "Np": "6 O (4 at 2.07 and 2 at 2.08 Å) [NpO₆ octahedron]", "O1": "1 Np at 2.07 Å, 1 Mn at 2.15 Å and 3 Sr (1 at 2.55, 1 at 2.80 and 1 at 2.87 Å)", "O2": "1 Np at 2.08 Å, 1 Mn at 2.15 Å and 3 Sr (1 at 2.54, 1 at 2.79 and 1 at 2.91 Å)", "O3": "1 Np at 2.07 Å, 1 Mn at 2.14 Å and 4 Sr (2 at 2.52 to 2.64 and 2 at 3.30 to 3.32 Å)"}, "shortest_distances_of_other_pairs_Å": {"Sr–Mn": 3.4, "Sr–Np": 3.41}, "lowest_mixture_of_other_formulas": [{"formula": "Sr2Np2O7", "space_group": "P2_1/m", "share_of_atoms": 0.55, "formation_energy_eV_per_atom": -3.509, "structure_is_by_analogy": true}, {"formula": "Sr2Mn2O5", "space_group": "Pbam", "share_of_atoms": 0.45, "formation_energy_eV_per_atom": -2.611, "structure_is_from": "the Materials Project"}], "energy_above_that_mixture_meV_per_atom": -25}, "notes_on_the_results": {"notes": ["Through its 10 O, Sr shares faces with 2 Sr, 2 Mn and 2 Np, edges with 4 Sr, 2 Mn and 2 Np, and corners with 8 Sr. Through its 6 O, Mn shares faces with 4 Sr, edges with 4 Sr, and corners with 6 Np. Through its 6 O, Np shares faces with 4 Sr, edges with 4 Sr, and corners with 6 Mn.", "The formation energy is relative to fcc Sr (ferromagnetic in r²SCAN, unlike the real metal; the moments lower that metal by about 8 meV per Sr atom), Mn's fitted energy, α-Np and O₂'s fitted energy.", "Occupations of the d shells' natural orbitals, out of 1 for each spin, with U = 1.7 eV on Mn: Mn, majority 0.99 × 3, 0.94 × 2 and minority 0.11 × 2, 0.04 × 2, 0.03.", "The band gap is direct, at Γ. Both edges of the gap belong to the majority spin. r²SCAN puts the filled 5f levels of neptunium too high and the empty ones too low, so the real gap may be much wider than r²SCAN's, as it was by 1.5 to 2 eV in our tests of three dioxides."]}, "run_times": {"relaxation_and_ground_state": ["The learned potential PET-OMat, first guess at the structure, which DFT may not use (20 atoms): 14 s on 4 vCPUs (AMD EPYC).", "r²SCAN+U single point, 5 runs (20 atoms, spin-polarised): from 29 s (36 k-points, light settings) to 64 s (36 k-points) on 4 vCPUs (Intel Xeon), summing to 3.5 min.", "r²SCAN+U single point, 18 runs (spin-polarised): from 19 s (20 atoms, 36 k-points, light settings) to 3.8 min (80 atoms, 8 k-points, light settings) on 16 vCPUs (Intel Xeon), summing to 21 min.", "r²SCAN+U relaxation, 3 runs (spin-polarised): from 1.7 min (20 atoms, 36 k-points, 8 steps) to 3.1 min (40 atoms, 18 k-points, 7 steps) on 16 vCPUs, summing to 7.2 min.", "r²SCAN+U single point with band energies, 3 runs (20 atoms, spin-polarised): from 22 s (24 k-points, bands at 14 k-points) to 90 s (150 k-points, bands at 97 k-points) on 16 vCPUs (Intel Xeon), summing to 2.8 min.", "r²SCAN+U+SOC single point with band energies, 2 runs (20 atoms, 24 k-points): 2.4 min (bands at 14 k-points) and 11 min (with a search for the band edges over many further k-points) on 16 vCPUs (Intel Xeon).", "Together these used 12 vCPU-hours."]}}